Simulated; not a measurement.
{"reaction": "GeCl3(NCO) → GeCl3 + NCO", "what": "Loss of NCO from trichloro(isocyanato)germane as a radical, in the gas", "ligands": {"NCO": "isocyanato"}, "about": "Each species is calculated as one uncharged molecule in vacuum, in its lowest form found, whatever its form in a real solid, liquid or vapour. Molecules are chosen to fill series, and some have never been made.", "series": ["Loss of NCO from MCl3(NCO) as a radical, in the gas", "Loss of X from GeCl3X as a radical, in the gas", "Loss of NCO from Ge(NCO)Z3 as a radical, in the gas"], "method": {"program": "The DFT code, in Gaussian basis sets, with all electrons and scalar relativity (X2C).", "structures": "Shapes, conformers and spins were searched with the learned potential OrbMol-v2. The lowest few of each spin were then relaxed in PBE0-D3(BJ), which also gave the harmonic vibrations. That used x2c-TZVPPall on C and H, and the energies' basis on other atoms.", "energies": "Single points on those structures, each with a search for lower electronic states, in x2c-TZVPPall (quadruple zeta from K on) with added diffuse functions, and with no counterpoise correction. Open shells are unrestricted, and so is a singlet where that lowers it. Each species has the spin that is lowest in ωB97M-V, which is the main method. ωB97M(2) is a double hybrid.", "CCSD(T)": "On restricted Hartree–Fock orbitals, in x2c-TZVPPall, plus MP2's change on going to x2c-QZVPPall with added diffuse functions. Hf to Hg instead have cc-pwCVTZ-PP and cc-pwCVQZ-PP, with core potentials. The valence is correlated, with any shells just under it, and the rest is frozen. It isn't extrapolated to a complete basis.", "thermal_terms": "An ideal gas at 1 bar, of rigid rotors with PBE0-D3(BJ)'s unscaled harmonic vibrations. The entropy of modes under about 100 cm⁻¹ is damped by Grimme's formula. Only one conformer counts, so entropies and free energies of floppy molecules are rough. All the methods share these terms, and the spin–orbit shift.", "charges_and_bond_orders": "Intrinsic charges and spin populations come from the DFT code's own form of intrinsic atomic orbitals, and bond orders are Wiberg–Mayer indices in similar orbitals.", "spin_orbit_coupling": "Only degenerate radicals' first-order lowering is counted, from their PBE0 orbitals, or for a free atom from the DFT code's built-in PBE atom."}, "check_against_measurements": "This reaction counts as unchecked, as the check had too few cases like it. On 36 measured main-group bond enthalpies (nearly all to H, halogens or alkyls, and none of them to Ga or In), ωB97M-V is off by a mean of 10 kJ/mol (3.1%), and passes the marks that were set beforehand.", "check_of_the_search": "Of 139 random reactions that were searched again, with 2.5 times the effort and other random starts, 0 of 263 species and 2 of 32 saddles came out over 4 kJ/mol lower. The largest fall in a barrier was 41 kJ/mol (13%). The reaction enthalpies moved by a mean of 0.1 kJ/mol (0.04%). That leaves out 1 whose repeat hadn't ended.", "products_less_reactants": {"enthalpy_at_298_K_kJ_per_mol": {"ωB97M-V": 374.0, "PBE0-D3(BJ)": 369.9, "r²SCAN-D4": 357.8, "ωB97M(2)": 390.8, "CCSD(T)": 387.6}, "agreement": "The 5 values agree on its sign. They span 33 kJ/mol, or 9% of ωB97M-V's.", "its_parts_kJ_per_mol": {"ωB97M-V electronic energy": 383.6, "spin–orbit shift": -0.5, "PBE0-D3(BJ) zero-point energy": -11.0, "heating to 298 K": 1.8}, "PBE0-D3(BJ)_entropy_at_298_K_J_per_mol_K": 161, "ωB97M-V_Gibbs_energy_at_1_bar_kJ_per_mol": {"298 K": 326, "500 K": 292, "700 K": 258}, "D3(BJ)_dispersion's_part_of_PBE0's_value_kJ_per_mol": 8.9}, "the_broken_bond_in_PBE0-D3(BJ)": {"ligand": "NCO", "distances_Å": {"Ge–N": 1.797}, "bond_order": 0.78, "relaxed_force_constant_N_per_m": 345, "ligand's_intrinsic_charge_e": -0.37, "ligand's_Bader_charge_e": -0.58, "electronic_energy_to_part_the_unrelaxed_fragments_kJ_per_mol": 384, "their_relaxation_afterwards_kJ_per_mol": {"the rest": -4, "the ligand": -2}}, "ceilings_on_the_rate": {"method": "A rough ceiling, as no path was searched: the equilibrium constant, times the rate at which the two products would rejoin if every collision of hard spheres 5 Å across did so, and at most kT/h. A barrier to rejoining, a change of spin or the need to line up makes the real rate lower, perhaps by powers of ten. It's the forward rate alone, in the high-pressure limit, so a small molecule at a reactor's pressure can be far slower, and a surface far faster. The rates aren't checked against measurements, and an error of 10 kJ/mol changes one 8-fold at 300 °C. The methods share their entropies, whose error can be tenfold too, and isn't in the spread.", "200 °C": {"log10_of_the_rate_per_s": {"ωB97M-V": -22.9, "PBE0-D3(BJ)": -22.5, "r²SCAN-D4": -21.1, "ωB97M(2)": -24.8, "CCSD(T)": -24.4}, "spread_across_methods_in_powers_of_ten": 3.6, "in_ωB97M-V": {"set_by": "the products' parting", "ΔH_kJ_per_mol": 373, "log10_of_the_prefactor_of_exp(−ΔH/RT)_per_s": 18.3}}, "300 °C": {"log10_of_the_rate_per_s": {"ωB97M-V": -15.7, "PBE0-D3(BJ)": -15.3, "r²SCAN-D4": -14.2, "ωB97M(2)": -17.2, "CCSD(T)": -16.9}, "spread_across_methods_in_powers_of_ten": 3.0, "in_ωB97M-V": {"set_by": "the products' parting", "ΔH_kJ_per_mol": 372, "log10_of_the_prefactor_of_exp(−ΔH/RT)_per_s": 18.2}}, "400 °C": {"log10_of_the_rate_per_s": {"ωB97M-V": -10.6, "PBE0-D3(BJ)": -10.3, "r²SCAN-D4": -9.4, "ωB97M(2)": -11.9, "CCSD(T)": -11.7}, "spread_across_methods_in_powers_of_ten": 2.6, "in_ωB97M-V": {"set_by": "the products' parting", "ΔH_kJ_per_mol": 371, "log10_of_the_prefactor_of_exp(−ΔH/RT)_per_s": 18.2}}}, "species": [{"species": "GeCl3(NCO)", "name": "trichloro(isocyanato)germane", "formula": "CCl3GeNO", "spin": "singlet", "starts_relaxed": {"by the learned potential": 24, "by DFT, until clearly higher": 4}, "in_PBE0-D3(BJ)": {"bonds_to_the_centre": [{"ligand": "Cl", "count": 3, "distances_Å": {"Ge–Cl": 2.118}, "bond_order": 0.9, "relaxed_force_constant_N_per_m": 270, "ligand's_intrinsic_charge_e": -0.27}, {"ligand": "NCO", "count": 1, "distances_Å": {"Ge–N": 1.797}, "bond_order": 0.78, "relaxed_force_constant_N_per_m": 345, "ligand's_intrinsic_charge_e": -0.37}], "angles_degrees": {"Cl–Ge–Cl": [110], "Cl–Ge–N": [108, 109, 111]}, "centre's_charge_e": {"intrinsic": 1.16, "Bader": 2.1}, "dipole_moment_D": 0.61, "highest_filled_level_eV": -9.38, "orbital_gap_eV": 7.09, "zero_point_energy_kJ_per_mol": 47.5, "entropy_at_298_K_J_per_mol_K": 407, "strongest_harmonic_infrared_bands_[cm⁻¹,km/mol]": [[459, 175], [539, 68], [697, 47], [1448, 52], [2363, 1458]], "atoms_Å": "Ge 0.000 0.000 0.000; Cl -1.039 1.617 -0.889; Cl 0.416 0.443 2.020; Cl 1.805 -0.348 -1.032; O -3.201 -2.037 -0.706; C -2.126 -1.731 -0.404; N -0.987 -1.500 -0.070"}}, {"species": "GeCl3", "name": "germanium trichloride", "formula": "Cl3Ge", "spin": "doublet", "⟨S²⟩_in_ωB97M-V": 0.754, "starts_relaxed": {"by the learned potential": 16, "by DFT, until clearly higher": 3}, "in_PBE0-D3(BJ)": {"bonds_to_the_centre": [{"ligand": "Cl", "count": 3, "distances_Å": {"Ge–Cl": 2.149}, "bond_order": 0.96, "relaxed_force_constant_N_per_m": 230, "ligand's_intrinsic_charge_e": -0.26}], "angles_degrees": {"Cl–Ge–Cl": [109]}, "centre's_charge_e": {"intrinsic": 0.78, "Bader": 1.49}, "centre's_intrinsic_spin_population": 0.59, "dipole_moment_D": 1.15, "highest_filled_level_eV": -7.64, "orbital_gap_eV": 2.95, "zero_point_energy_kJ_per_mol": 9.8, "entropy_at_298_K_J_per_mol_K": 336, "strongest_harmonic_infrared_bands_[cm⁻¹,km/mol]": [[128, 3], [162, 4], [379, 9], [418, 183]], "atoms_Å": "Ge 0.000 0.000 0.000; Cl 1.586 -1.138 -0.899; Cl 0.638 2.044 0.179; Cl -0.378 -0.783 1.965"}}, {"species": "NCO", "name": "the neutral radical of the isocyanato ligand", "formula": "CNO", "smiles": "[N]=C=O", "spin": "doublet", "⟨S²⟩_in_ωB97M-V": 0.764}], "run_times": ["search over shapes, conformers and spins, with the learned potential OrbMol-v2, 3 runs (3 to 7 atoms): 10 to 34 s each on 4 vCPUs (AMD EPYC).", "PBE0-D3(BJ) relaxations and vibrations, in the DFT code, 3 runs (3 to 7 atoms): 67 to 507 s each on 4 vCPUs (AMD EPYC, Intel Xeon).", "single points in four functionals, with PBE0's charges and bond orders, in the DFT code, 3 runs (3 to 7 atoms): 20 to 89 s each on 4 vCPUs (AMD EPYC).", "CCSD(T) in a triple-zeta basis, and MP2 in a quadruple-zeta one, in the DFT code (7 atoms): 52 s on 16 vCPUs (AMD EPYC).", "CCSD(T) in a triple-zeta basis, and MP2 in a quadruple-zeta one, in the DFT code (4 atoms): 48 s on 8 vCPUs (AMD EPYC).", "CCSD(T) in a triple-zeta basis, and MP2 in a quadruple-zeta one, in the DFT code (3 atoms): 20 s on 4 vCPUs (AMD EPYC).", "PBE0-D3(BJ) single points of the two unrelaxed fragments, in the DFT code (4 atoms): 9 s on 4 vCPUs (AMD EPYC)."]}